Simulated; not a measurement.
{"reaction": "BH2Et → BH3 + C2H4", "what": "β-Hydride elimination from Et in ethylborane, in the gas", "ligands": {"Et": "ethyl"}, "about": "Each species is calculated as one uncharged molecule in vacuum, in its lowest form found, whatever its form in a real solid, liquid or vapour. Molecules are chosen to fill series, and some have never been made.", "series": ["β-Hydride elimination from Et in MH2Et, in the gas", "β-Hydride elimination from X in BH2X, in the gas", "β-Hydride elimination from Et in BEtZ2, in the gas"], "method": {"program": "The DFT code, in Gaussian basis sets, with all electrons and scalar relativity (X2C).", "structures": "Shapes, conformers and spins were searched with the learned potential OrbMol-v2. The lowest few of each spin were then relaxed in PBE0-D3(BJ), which also gave the harmonic vibrations. That used x2c-TZVPPall on C and H, and the energies' basis on other atoms.", "energies": "Single points on those structures, each with a search for lower electronic states, in x2c-TZVPPall (quadruple zeta from K on) with added diffuse functions, and with no counterpoise correction. Open shells are unrestricted, and so is a singlet where that lowers it. Each species has the spin that is lowest in ωB97M-V, which is the main method. ωB97M(2) is a double hybrid.", "CCSD(T)": "On restricted Hartree–Fock orbitals, in x2c-TZVPPall, plus MP2's change on going to x2c-QZVPPall with added diffuse functions. Hf to Hg instead have cc-pwCVTZ-PP and cc-pwCVQZ-PP, with core potentials. The valence is correlated, with any shells just under it, and the rest is frozen. It isn't extrapolated to a complete basis.", "thermal_terms": "An ideal gas at 1 bar, of rigid rotors with PBE0-D3(BJ)'s unscaled harmonic vibrations. The entropy of modes under about 100 cm⁻¹ is damped by Grimme's formula. Only one conformer counts, so entropies and free energies of floppy molecules are rough. All the methods share these terms, and the spin–orbit shift.", "charges_and_bond_orders": "Intrinsic charges and spin populations come from the DFT code's own form of intrinsic atomic orbitals, and bond orders are Wiberg–Mayer indices in similar orbitals.", "spin_orbit_coupling": "Only degenerate radicals' first-order lowering is counted, from their PBE0 orbitals, or for a free atom from the DFT code's built-in PBE atom."}, "check_against_measurements": "This kind of step is unchecked, as the check had no such case. On 16 measured enthalpies of reductive elimination (of H2, CH4, SiH4 or a halogen, mostly from groups 13 and 14), ωB97M-V is off by a mean of 11 kJ/mol (3.7%), and passes the marks that were set beforehand.", "check_of_the_search": "Of 139 random reactions that were searched again, with 2.5 times the effort and other random starts, 0 of 263 species and 2 of 32 saddles came out over 4 kJ/mol lower. The largest fall in a barrier was 41 kJ/mol (13%). The reaction enthalpies moved by a mean of 0.1 kJ/mol (0.04%). That leaves out 1 whose repeat hadn't ended.", "products_less_reactants": {"enthalpy_at_298_K_kJ_per_mol": {"ωB97M-V": 142.0, "PBE0-D3(BJ)": 158.3, "r²SCAN-D4": 150.2, "ωB97M(2)": 141.1, "CCSD(T)": 133.4}, "agreement": "The 5 values agree on its sign. They span 25 kJ/mol, or 18% of ωB97M-V's.", "its_parts_kJ_per_mol": {"ωB97M-V electronic energy": 156.0, "spin–orbit shift": 0.0, "PBE0-D3(BJ) zero-point energy": -18.9, "heating to 298 K": 4.9}, "PBE0-D3(BJ)_entropy_at_298_K_J_per_mol_K": 126, "ωB97M-V_Gibbs_energy_at_1_bar_kJ_per_mol": {"298 K": 105, "500 K": 79, "700 K": 54}, "D3(BJ)_dispersion's_part_of_PBE0's_value_kJ_per_mol": 4.8}, "barrier": {"path": "One step, in the reactant's spin, in which a hydrogen moves from the ligand's β carbon to the centre, through a four-membered ring. No other mechanism was searched, and one may be faster.", "no_result": "The learned potential OrbMol-v2 found a saddle point, but neither PBE0-D3(BJ) nor ωB97M-V gave one from it that joins these reactants and products. That doesn't show that there is none."}, "species": [{"species": "BH2Et", "name": "ethylborane", "formula": "C2H7B", "spin": "singlet", "starts_relaxed": {"by the learned potential": 24, "by DFT, until clearly higher": 1}, "in_PBE0-D3(BJ)": {"bonds_to_the_centre": [{"ligand": "H", "count": 2, "distances_Å": {"B–H": 1.199}, "bond_order": 0.98, "relaxed_force_constant_N_per_m": 365, "ligand's_intrinsic_charge_e": 0.01}, {"ligand": "Et", "count": 1, "distances_Å": {"B–C": 1.548}, "bond_order": 1.08, "relaxed_force_constant_N_per_m": 377, "ligand's_intrinsic_charge_e": -0.1}], "angles_degrees": {"C–B–H": [120, 121], "H–B–H": [118]}, "centre's_charge_e": {"intrinsic": 0.07, "Bader": 1.93}, "dipole_moment_D": 0.71, "highest_filled_level_eV": -8.78, "orbital_gap_eV": 7.53, "zero_point_energy_kJ_per_mol": 221.7, "entropy_at_298_K_J_per_mol_K": 282, "strongest_harmonic_infrared_bands_[cm⁻¹,km/mol]": [[1334, 36], [2561, 112], [2637, 148], [3048, 42], [3118, 56]], "atoms_Å": "B 0.000 0.000 0.000; H 0.397 0.589 0.966; H -1.183 -0.094 -0.163; C 2.452 -0.670 -0.707; C 0.976 -0.562 -1.062; H 2.613 -1.421 0.070; H 3.064 -0.953 -1.566; H 2.834 0.277 -0.321; H 0.593 -1.491 -1.498; H 0.837 0.167 -1.884"}}, {"species": "BH3", "name": "borane", "formula": "H3B", "spin": "singlet", "starts_relaxed": {"by the learned potential": 16, "by DFT, until clearly higher": 3}, "in_PBE0-D3(BJ)": {"bonds_to_the_centre": [{"ligand": "H", "count": 3, "distances_Å": {"B–H": 1.193}, "bond_order": 1.0, "relaxed_force_constant_N_per_m": 381, "ligand's_intrinsic_charge_e": 0.03}], "angles_degrees": {"H–B–H": [120]}, "centre's_charge_e": {"intrinsic": -0.08, "Bader": 1.89}, "dipole_moment_D": 0.0, "highest_filled_level_eV": -9.92, "orbital_gap_eV": 7.94, "zero_point_energy_kJ_per_mol": 68.6, "entropy_at_298_K_J_per_mol_K": 188, "strongest_harmonic_infrared_bands_[cm⁻¹,km/mol]": [[1148, 78], [1192, 23], [2695, 246]], "atoms_Å": "B 0.000 0.000 0.000; H 0.316 -0.720 -0.897; H -0.012 1.182 -0.160; H -0.305 -0.462 1.056"}}, {"species": "C2H4", "name": "ethylene", "formula": "C2H4", "smiles": "C=C", "spin": "singlet"}], "run_times": ["search over shapes, conformers and spins, with the learned potential OrbMol-v2, 3 runs (4 to 10 atoms): 13 to 18 s each on 4 vCPUs (AMD EPYC, Intel Xeon).", "PBE0-D3(BJ) relaxations and vibrations, in the DFT code, 3 runs (4 to 10 atoms): 7 to 50 s each on 4 vCPUs (AMD EPYC).", "single points in four functionals, with PBE0's charges and bond orders, in the DFT code, 3 runs (4 to 10 atoms): 12 to 58 s each on 4 vCPUs (AMD EPYC).", "CCSD(T) in a triple-zeta basis, and MP2 in a quadruple-zeta one, in the DFT code (10 atoms): 14 s on 8 vCPUs (AMD EPYC).", "CCSD(T) in a triple-zeta basis, and MP2 in a quadruple-zeta one, in the DFT code, 2 runs (4 to 6 atoms): 3 to 5 s each on 4 vCPUs (AMD EPYC).", "search for the saddle point, with the learned potential OrbMol-v2 (10 atoms): 102 s on 4 vCPUs (AMD EPYC).", "PBE0-D3(BJ) saddle search and vibrations, in the DFT code (10 atoms): 151 s on 4 vCPUs (AMD EPYC).", "ωB97M-V saddle search, relaxations and vibrations, in the DFT code (10 atoms): 263 s on 4 vCPUs (AMD EPYC)."]}